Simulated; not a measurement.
{"formula": "CoBPO4(OH)2", "space_group": "P3_121", "property": "orbital make-up of the electronic states", "method": {"name": "r²SCAN+U (U = 2.3 eV on Co), with Löwdin's projections of the states", "program": "our DFT code", "known_error": "In our tests on eleven compounds of Cr to Ni, VASP's U, which acts on other orbitals than our DFT code's, gave the d states 1 to 9 points more of the valence edge, in one made the lowest empty state another band's, and moved the d states' centre up by up to 0.4 eV and the anion's p down by up to 0.6 in the five where those were compared, while another choice of orbitals often changes a share by 10 to 60% of itself."}, "notes": ["Our DFT code projects the states on free atoms' orbitals, made orthogonal by Löwdin's method, and our own script averages over energy, so counts and shares are approximate.", "A shell's centre is the mean energy of the middle 80% of its filled states, over all its element's atoms, and its marks are the means around their 10% and 90% points. Its count includes its share of the bonds, so a formally empty shell has one too.", "What a shell has below the lowest energy that is counted, as in the 2s bands of N, O and F, is left out, so its count can be short.", "Energies are from the valence-band top, and states are counted down to −12 eV. A shell may have gaps between its marks, so its centre is a mean and needn't be a level. Weight in a distant band can pull a mark far out, and the centre too.", "The U lowers the filled states of the shell that it acts on and raises the empty ones, so these figures depend on its size.", "The shares of the highest filled and the lowest empty state are means over any states that are degenerate with them. Those within 0.3 eV can differ, since a flatter band nearby can outweigh that state.", "The rest of the states lies in shells that aren't named, such as most elements' outer s, or in no orbital, as between the atoms. Most metals' empty p shells aren't projected on, so their neighbours' counts and shares take in part of that weight.", "The remaining notes are on the crystal's structure and ground state.", "In our tests on oxides, the gap in r²SCAN with a U missed measured ones by 0.5 eV on average, and was about as often too wide as too narrow.", "r²SCAN+U can choose the wrong magnetic order, or give one to a crystal that really has none."], "caution": "The crystal's structure or ground state is in some doubt; see the notes after the results.", "values": {"filled_shells": {"Co 3d": {"electrons_per_atom": 7.2, "centre_eV": -2.06, "lower_mark_eV": -5.1, "upper_mark_eV": -0.1}, "H 1s": {"electrons_per_atom": 0.3, "centre_eV": -7.21, "lower_mark_eV": -8.8, "upper_mark_eV": -4.1}, "B 2p": {"electrons_per_atom": 1.1, "centre_eV": -6.96, "lower_mark_eV": -9.1, "upper_mark_eV": -3.7}, "P 3p": {"electrons_per_atom": 1.1, "centre_eV": -6.18, "lower_mark_eV": -8.7, "upper_mark_eV": -3.0}, "O 2p": {"electrons_per_atom": 5.0, "centre_eV": -3.94, "lower_mark_eV": -8.1, "upper_mark_eV": -1.2}}, "shares_within_0.3_eV_of_the_valence_band_top_percent": {"Co 3d": 75, "O 2p": 23, "the rest": 1}, "shares_within_0.3_eV_of_the_conduction_band_bottom_percent": {"Co 3d": 95, "O 2p": 3, "the rest": 1}, "shares_of_the_highest_filled_state_percent": {"Co 3d": 81, "O 2p": 18, "the rest": 1}, "shares_of_the_lowest_empty_state_percent": {"Co 3d": 96, "O 2p": 2, "P 3p": 1, "the rest": 1}, "other_spins_edge_below_the_valence_band_top_eV": 0.19, "other_spins_edge_above_the_conduction_band_bottom_eV": 1.35, "top_and_bottom_have_opposite_spins": false}, "structure": {"cell": {"a": 7.467, "c": 12.713}, "sites": [["Co", "3a", 0.1346, 0, "1/3"], ["Co", "3b", 0.2387, 0, "5/6"], ["H", "6c", 0.1074, 0.6437, 0.333], ["H", "6c", 0.2699, 0.5669, 0.0776], ["B", "6c", 0.2586, 0.5675, 0.5421], ["P", "6c", 0.0691, 0.3202, 0.9046], ["O", "6c", 0.0247, 0.2158, 0.3302], ["O", "6c", 0.0765, 0.4732, 0.4716], ["O", "6c", 0.0901, 0.8823, 0.4865], ["O", "6c", 0.1682, 0.7554, 0.2826], ["O", "6c", 0.2142, 0.5513, 0.1483], ["O", "6c", 0.2467, 0.7295, 0.607]], "relaxed_in": "r²SCAN+U (U = 2.3 eV on Co)", "starting_structure": "a calculated one from the Materials Project"}, "ground_state": {"method": "r²SCAN+U", "program": "our DFT code", "energy_above_hull_meV_per_atom": 0, "magnetic_order": "ferromagnetic", "kind_of_order_is_decided_in_this_method": false}, "notes_on_the_results": {"notes": ["The remaining notes are on the crystal's structure and ground state.", "The magnetic order is undecided, since the lowest states are too close to rank with confidence.", "The electrons with a U may settle in several states, and this is the lowest that a search found in this cell."]}, "run_times": {"this_property": ["Our DFT code, r²SCAN+U single point with density of states (66 atoms, 48 k-points, 405-point k-mesh for the density of states, spin-polarised): 19 min on 16 vCPUs (Intel Xeon)."]}}